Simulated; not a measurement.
{"formula": "MgPdAu6", "space_group": "P-6m2", "property": "optical response and colour of a metal", "method": {"name": "r²SCAN", "program": "dft", "known_error": "In our tests on 21 metals, its reflectance near 633 nm missed the measured one by 4 percentage points in the median, but by 19 to 28 in copper, TiN and AuAl₂, and in an earlier test by 38 in VN."}, "notes": ["The spectrum is that of independent particles, without local fields or spin–orbit coupling. The free electrons' damping isn't calculated, but taken as 0.1 eV. The transitions between bands are smeared by 0.1 eV, and their lifetimes, which would smooth peaks and dips, are left out.", "A reflectance is a flat surface's at normal incidence, and the colour is that of its mirror reflection in daylight. They and ε are means over polarisations. The film is free-standing and has that mean ε, and the sunlight is AM1.5G. The sphere is far smaller than the wavelength, and a value for a range is a mean over photon energy.", "r²SCAN puts the filled d bands of Au too high, so any transitions from them begin too low, in a true metal by some tenths of an eV.", "The lowest plasmon is taken as the first energy at which ε₁ rises through zero with an ε₂ under 2, or under 5 if that zero is sharp."], "caution": "The crystal's structure or ground state is in some doubt; see the notes after the results.", "structure": {"cell": {"a": 5.772, "c": 4.733}, "sites": [["Mg", "1a", 0, 0, 0], ["Pd", "1d", "1/3", "2/3", 0.5], ["Au", "3j", 0.4984, 0.5016, 0], ["Au", "3k", 0.8346, 0.1654, 0.5]], "relaxed_in": "r²SCAN", "starting_structure": "a calculated one from the Alexandria database"}, "values": {"unscreened_plasma_energy_of_free_electrons_eV": 6.5, "least_unscreened_plasma_energy_over_polarisations_eV": 6.24, "polarisation_of_plasmon_and_onset": "along c", "lowest_plasmon_eV": null, "interband_onset_eV": null, "reflectance_percent": {"450 nm": 54, "550 nm": 61, "633 nm": 68, "650 nm": 69}, "permittivity_at_633_nm": {"ε1": -11, "ε2": 11}, "interband_ε2": {"0.5 eV": 103, "0.75 eV": 28, "1 eV": 13, "1.25 eV": 13, "1.5 eV": 12, "2 eV": 10, "3 eV": 8.2, "5 eV": 4.7}, "plasmonic_quality_−ε1/ε2_at_633_nm": 0.94, "colour_CIELAB": {"L*": 83, "a*": 1, "b*": 7, "C*": 7}, "sunlight_absorbed_by_an_opaque_piece_percent": 27, "daylight_through_a_10_nm_film_percent": 35, "width_of_hyperbolic_range_eV": 0.0, "absorption_of_a_small_sphere_in_water_um2_per_um3": {"400 to 700 nm": 25, "700 to 1350 nm": 3.8}, "mean_interband_ε2_from_800_to_2500_nm": 25}, "ground_state": {"method": "r²SCAN", "program": "dft", "energy_above_hull_meV_per_atom": 31, "magnetic_order": "none"}, "notes_on_the_results": {"notes": ["The free electrons' plasma energy is 6.50 eV (6.2 across c and 7.0 along c). The plasmon is given for light polarised along c, where the crystal conducts best. That polarisation's ε₁ first rises through zero at 5.48 eV, but with an ε₂ of 4.4 that is too damped to count as a plasmon. With such a loss a zero counts only if its width is under a fifth of its energy, and this one's width is 3.11 eV. That polarisation has no plasmon up to 24 eV.", "For light polarised along c, the ε₂ of the transitions between bands is already over 1 at 0.3 eV, the lowest energy that is looked at, so no onset is given.", "At 633 nm, depending on the polarisation, it reflects 69% across c and 66% along c, a contrast of 2 points by the unrounded values.", "The absorption of a small sphere of it in water has no strong, clear peak between 0.5 and 5 eV, but rises to 82 μm² per μm³ by 5 eV. The sphere's plasmon needs ε₁ near −3.5 and a small ε₂.", "From 5.70 eV to 6.55 eV, ε₁ is negative for one polarisation and positive for another, and that is the widest of several such stretches. But to count as hyperbolic it has to be larger in size than ε₂ in both, and no such range is 0.05 eV wide. Within that stretch it comes nearest at 6.21 eV, where ε is 0.28 + 4.2i across c and −0.27 + 3.8i along c.", "The remaining notes are on the crystal's structure and ground state.", "Another structure of this formula, one built by analogy with a form of MgPtAu₆, in space group I4/mmm, lies 25 meV per atom below the crystal."]}, "run_times": {"this_property": ["r²SCAN single point with independent-particle optics (8 atoms, 576 k-points, 119 bands, k·p interpolation between the k-points): 76 s on 4 vCPUs (Intel Xeon)."]}}